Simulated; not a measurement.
{"formula": "BaMg2Ti2O7", "space_group": "Imm2", "property": "electric field gradients and quadrupole couplings", "method": {"name": "r²SCAN", "program": "dft", "known_error": "In our tests on 74 crystals, 83 quadrupole couplings of various elements lay typically 10% from the measured ones, and within 25% four times in five, though small ones can be far off."}, "notes": ["The gradients are for atoms at rest. Vzz is the tensor's principal value of largest size. A coupling is the size of eQVzz/h, for the isotope's tabulated quadrupole moment Q (Stone, IAEA, INDC(NDS)-0833, 2021). A site's number counts its element's sites in the structure's order.", "The remaining notes are on the crystal's structure and ground state.", "The gap in r²SCAN is typically 20 to 30% too narrow, by our tests."], "caution": "Some of these results are doubtful; see the notes after them.", "structure": {"cell": {"a": 3.991, "b": 16.661, "c": 4.143}, "sites": [["Ba", "2a", 0, 0, 0], ["Mg", "4d", 0, 0.25, 0.4732], ["Ti", "4d", 0, 0.3839, 0.0185], ["O", "2b", 0, 0.5, 0.9703], ["O", "4d", 0, 0.1206, 0.473], ["O", "4d", 0, 0.2671, 0.9686], ["O", "4d", 0, 0.3793, 0.4537]], "relaxed_in": "r²SCAN", "starting_structure": "a calculated one from the Alexandria database"}, "values": {"sites": {"Ba": {"Vzz_1e21_V_per_m2": -4.57, "asymmetry": 0.33, "isotope": "137Ba", "quadrupole_coupling_size_MHz": 26.1, "highest_NQR_line_MHz": 13.3}, "Mg": {"Vzz_1e21_V_per_m2": -1.23, "asymmetry": 0.55, "isotope": "25Mg", "quadrupole_coupling_size_MHz": 5.92, "highest_NQR_line_MHz": 1.69}, "Ti": {"Vzz_1e21_V_per_m2": -3.19, "asymmetry": 0.71, "Vzz_axis": "towards a neighbouring O", "isotope": "49Ti", "quadrupole_coupling_size_MHz": 19.0, "highest_NQR_line_MHz": 3.86}, "O1": {"Vzz_1e21_V_per_m2": 1.42, "asymmetry": 0.22, "isotope": "17O", "quadrupole_coupling_size_MHz": 0.882, "highest_NQR_line_MHz": 0.262}, "O2": {"Vzz_1e21_V_per_m2": 3.29, "asymmetry": 0.7, "isotope": "17O", "quadrupole_coupling_size_MHz": 2.03, "highest_NQR_line_MHz": 0.566}, "O3": {"Vzz_1e21_V_per_m2": 0.47, "asymmetry": 0.91, "isotope": "17O", "quadrupole_coupling_size_MHz": 0.29, "highest_NQR_line_MHz": 0.078}, "O4": {"Vzz_1e21_V_per_m2": -2.09, "asymmetry": 0.61, "isotope": "17O", "quadrupole_coupling_size_MHz": 1.3, "highest_NQR_line_MHz": 0.366}}}, "ground_state": {"method": "r²SCAN", "program": "dft", "energy_above_hull_meV_per_atom": 28, "magnetic_order": "none"}, "notes_on_the_results": {"notes": ["Where the asymmetry is near 1, Vzz's sign and axis say little."]}, "run_times": {"this_property": ["r²SCAN single point with electric field gradients (12 atoms, 320 k-points): 23 s on 4 vCPUs (AMD EPYC)."]}}